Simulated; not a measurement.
{"formula": "NaIrPbH6", "space_group": "F-43m", "property": "spin–orbit splittings at the band edges", "method": {"name": "r²SCAN with spin–orbit coupling", "program": "dft", "known_error": "In our tests on 11 semiconductors with no atom heavier than tellurium, r²SCAN's split-off energies were typically 5% under the measured ones (in Carrier and Wei, arXiv:cond-mat/0403409), while its gaps are usually too narrow, and its spin splittings have had only one test against measurement (Sakano et al., arXiv:1205.3005)."}, "notes": ["The bands, and so the gap, were made self-consistent with spin–orbit coupling, with no atom moved.", "Coordinates of k are in the reciprocal axes of the conventional cell.", "The remaining notes are on the crystal's structure and ground state.", "The gap in r²SCAN is typically 20 to 30% too narrow, by our tests."], "values": {"r²SCAN_gap_without_the_coupling_eV": 2.33, "r²SCAN_gap_with_the_coupling_eV": 2.25, "valence_top_at": "near k = (1, 0.31, 0)", "conduction_bottom_at": "near k = (1, 0.04, 0)", "valence_spin_splitting_meV": 76, "conduction_spin_splitting_meV": 36, "conduction_spin_splitting_coefficient_α_eV_Å": 0.5}, "structure": {"cell": {"a": 7.43}, "sites": [["Na", "4a", 0, 0, 0], ["Ir", "4c", 0.25, 0.25, 0.25], ["Pb", "4b", 0.5, 0.5, 0.5], ["H", "24g", 0.0249, 0.25, 0.25]], "relaxed_in": "r²SCAN", "starting_structure": "a calculated one, made by putting other elements into a structure from the Materials Project or the Crystallography Open Database and relaxing it with the learned potential PET-OMat"}, "ground_state": {"method": "r²SCAN", "program": "dft", "energy_above_hull_meV_per_atom": 0, "magnetic_order": "none"}, "notes_on_the_results": {"notes": ["Without the coupling, neither edge is a threefold level that lies clear of the other bands, so no split-off energy is given.", "Spins at the valence edge: the band's two branches lie 76 meV apart. The edge is a valley away from the k-points at which time reversal makes them meet, so it has no linear coefficient. Of such points the band comes nearest to the edge at X, 16 meV lower, near which its branches part by 2αk, with α of 0.15 eV Å across [1 0 0] and next to nothing along it.", "Spins at the conduction edge: the band's two branches lie 36 meV apart. The edge lies 0.035 Å⁻¹ from X, where time reversal makes them meet, and 7.5 meV lower than the band there. Near X they part by 2αk, with a linear coefficient α of 0.50 eV Å across [1 0 0] and next to nothing along it. The spins turn the opposite way to k as k goes round the point, in Dresselhaus's pattern. Their component along any one axis makes up at most 50% of their squared length, with each direction of k weighted by its splitting squared. The points that are equivalent to it, or nearly, have other axes, and over them all the share is 33%. Rashba's pattern makes up 0% of the spins' squared length, with the same weights."]}, "run_times": {"this_property": ["r²SCAN+SOC single point with band energies (9 atoms, 5×5×5 k-mesh, with a search for the band edges over many further k-points): 9 s on 16 vCPUs (Intel Xeon)."]}}